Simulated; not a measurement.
{"formula": "Ba2Mg2SnSi", "space_group": "P4mm", "property": "Bader charges", "method": {"name": "r²SCAN, with Bader's analysis of the density", "program": "our DFT code", "known_error": "In our tests on over 100 crystals, our DFT code's and VASP's mean charges of an element differed by 0.01 e in the median, and by about 0.3 e at most, in perchlorates, where our DFT code's match a calculation with all the electrons."}, "notes": ["A Bader charge is not an oxidation state: in a salt it's usually smaller, and in an alloy it also counts how the atoms share the space.", "Our own script averages the atoms' charges, and gives any maximum of the density on a bond between two like atoms of a non-metal or metalloid to those atoms.", "Electrons between the atoms, as in an electride, count as an atom's unless the density has a maximum there.", "The values leave out spin–orbit coupling."], "structure": {"cell": {"a": 4.794, "c": 8.041}, "sites": [["Ba", "1a", 0, 0, 0], ["Ba", "1b", 0.5, 0.5, 0.3278], ["Mg", "2c", 0.5, 0, 0.6777], ["Sn", "1a", 0, 0, 0.4592], ["Si", "1b", 0.5, 0.5, 0.8723]], "relaxed_in": "r²SCAN", "starting_structure": "a calculated one from the Open Quantum Materials Database"}, "values": {"mean_charges_e": {"Ba": 1.16, "Mg": 1.45, "Sn": -2.57, "Si": -2.64}, "mean_basin_volumes_Å3": {"Ba": 31.9, "Mg": 8.2, "Sn": 54.6, "Si": 50.0}}, "ground_state": {"method": "r²SCAN", "program": "our DFT code", "energy_above_hull_meV_per_atom": 16, "magnetic_order": "none"}, "run_times": {"this_property": ["Our DFT code, r²SCAN single point with Bader charges (6 atoms, 486 k-points): 13 s on 4 vCPUs (AMD EPYC)."]}}